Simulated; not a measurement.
{"formula": "Al(OH)3", "space_group": "P2_12_12_1", "property": "spin–orbit splittings at the band edges", "method": {"name": "r²SCAN with spin–orbit coupling", "program": "dft", "known_error": "In our tests on 11 semiconductors with no atom heavier than tellurium, r²SCAN's split-off energies were typically 5% under the measured ones (in Carrier and Wei, arXiv:cond-mat/0403409), while its gaps are usually too narrow, and its spin splittings have had only one test against measurement (Sakano et al., arXiv:1205.3005)."}, "notes": ["The bands, and so the gap, were made self-consistent with spin–orbit coupling, with no atom moved.", "Coordinates of k are in the reciprocal axes of the conventional cell.", "The remaining notes are on the crystal's structure and ground state.", "The gap in r²SCAN is typically 20 to 30% too narrow, by our tests."], "values": {"r²SCAN_gap_without_the_coupling_eV": 6.7, "r²SCAN_gap_with_the_coupling_eV": 6.7, "valence_top_at": "near k = (0, 0.21, 0)", "conduction_bottom_at": "Γ", "valence_spin_splitting_meV": 14, "conduction_spin_splitting_meV": 0, "conduction_spin_splitting_coefficient_α_eV_Å": "under 0.05"}, "structure": {"cell": {"a": 5.055, "b": 5.12, "c": 7.238}, "sites": [["Al", "4a", 0.2477, -0.0002, 0.4995], ["O", "4a", 0.07, 0.3163, 0.4373], ["O", "4a", 0.0826, 0.3194, 0.0569], ["O", "4a", 0.1352, 0.0357, 0.75], ["H", "4a", 0.0362, 0.1987, 0.7531], ["H", "4a", 0.0779, 0.3294, 0.3017], ["H", "4a", 0.2112, 0.4556, 0.0222]], "relaxed_in": "r²SCAN", "starting_structure": "a calculated one from the Materials Project"}, "ground_state": {"method": "r²SCAN", "program": "dft", "energy_above_hull_meV_per_atom": 0, "magnetic_order": "none"}, "notes_on_the_results": {"notes": ["Without the coupling, neither edge is a threefold level that lies clear of the other bands, so no split-off energy is given.", "Spins at the valence edge: the band's two branches lie 14 meV apart, with their spins along [0 1 0]. The edge is a valley away from the k-points at which time reversal makes them meet, so it has no linear coefficient.", "Spins at the conduction edge: the band's two branches lie within 1 meV of each other. Near Γ they have no splitting that is linear in k, or one with a coefficient under 0.05 eV Å."]}, "run_times": {"this_property": ["r²SCAN+SOC single point with band energies (28 atoms, 72 k-points, with a search for the band edges over many further k-points): 32 s on 16 vCPUs (AMD EPYC)."]}}